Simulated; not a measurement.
{"formula": "TlIBr2", "space_group": "R-3m", "property": "refractive index and optical absorption", "method": {"name": "r²SCAN+rVV10 by independent particles, moved to HSE06's gap, without excitons, local fields, phonons or spin–orbit coupling", "program": "dft", "known_error": "In our tests on 54 crystals with direct gaps over 1.2 eV, it missed the refractive index measured below the gap by 3% on average, while Abbe numbers were about a quarter too high, and absorption near the edge was often only half the measured."}, "notes": ["Local fields, which are strong in a molecule or a molecular ion, would lower the index most along its bonds, and can halve the birefringence. If p, d or f levels of Tl and I form a band edge, spin–orbit coupling mixes them, which can brighten a weak or forbidden transition, though not one that parity forbids.", "The onsets share the error of HSE06's gap. In our tests on ten halides of Tl or Pb, HSE06 without spin–orbit coupling missed the measured gap by 0.3 eV on average, either way.", "Coordinates of k are in the reciprocal axes of the conventional cell.", "The remaining notes are on the crystal's structure and ground state.", "The gap of a halide in r²SCAN+rVV10 is typically 25 to 35% too narrow, by our tests.", "With spin–orbit coupling a gap in r²SCAN+rVV10 is usually too narrow, so it needn't be nearer the real one than the gap without."], "caution": "Some of these results are doubtful; see the notes after them.", "values": {"refractive_index_at_long_wavelengths": 2.1, "electronic_permittivity": 4.41, "refractive_index_at_589_nm": 2.29, "refractive_index_at_589_nm_by_polarisation": {"across c": 1.91, "along c": 2.9}, "birefringence_at_long_wavelengths": 0.768, "birefringence_at_589_nm": 0.997, "abbe_number": null, "onset_of_direct_absorption_at_1_per_μm_eV": 2.64, "onset_above_band_gap_eV": 0.37, "onset_of_direct_absorption_at_10_per_μm_eV": 2.74, "direct_absorption_at_589_nm_per_μm": 0, "efficiency_of_an_ideal_solar_cell_0.5_μm_thick_by_direct_absorption_percent": 8.2}, "structure": {"cell": {"a": 4.795, "c": 26.744}, "sites": [["Tl", "3a", 0, 0, 0], ["I", "3b", 0, 0, 0.5], ["Br", "6c", 0, 0, 0.3984]], "relaxed_in": "r²SCAN+rVV10", "starting_structure": "a calculated one from the Alexandria database"}, "ground_state": {"method": "r²SCAN+rVV10", "program": "dft", "energy_above_hull_meV_per_atom": 111, "magnetic_order": "none"}, "notes_on_the_results": {"notes": ["Every transition is moved up by 0.66 eV, which makes the least direct gap 2.64 eV, as in HSE06. The band gap in HSE06 is 2.27 eV, and without phonons nothing is absorbed between the two.", "The transition across r²SCAN+rVV10's least direct gap, at the zone-boundary point k = (0, 0.5, 1), is forbidden or nearly so: its Kane energy 2|p|²/m is under 0.01 eV. The first transition at that point whose mean Kane energy is 1 eV or more lies 1.32 eV higher. But absorption is strong just above that gap, so the transition across the least direct gap doesn't describe the edge.", "Up to 10 eV, the mean ε₂, smoothed by 0.1 eV, has 5 peaks, of which the lowest in energy and the most prominent are 2.5 at 3.1 eV, 10 at 4.2 eV, 4.9 at 6.3 eV and 4.4 at 7.3 eV.", "The mean index rises by 0.2740 from 656 to 486 nm, for an Abbe number of 4.7, which doesn't count, since the crystal absorbs at or near those wavelengths.", "Sunlight (AM1.5G) offers 9.4 mA/cm² above the band gap of 2.27 eV, of which a film 500 nm thick on a mirror, with no reflection at its front, absorbs 4.6 by direct transitions. With only the radiative loss of a perfect absorber with that gap, a film's efficiency would be 8.2%. With so indirect a gap a real film also absorbs with a phonon's help, as silicon does, and could be far more efficient.", "Spin–orbit coupling, which is left out, narrows the least direct gap by 0.06 eV, and may move the onsets by as much."]}, "run_times": {"this_property": ["HSE06 single point with band energies (4 atoms, 50 k-points, bands at 3 k-points): 6 s on 16 vCPUs (AMD EPYC).", "r²SCAN+rVV10 single point with independent-particle optics, 2 runs (4 atoms, 108 k-points): 7 s (1 k-point for the optics, 10 empty bands) and 31 s (30 empty bands, k·p interpolation between the k-points) on 4 vCPUs (AMD EPYC).", "Together these used 4.1 vCPU-minutes."]}}